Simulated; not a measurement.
{"formula": "VPd6Sn", "space_group": "P4/mmm", "property": "magnetic moments under pressure", "method": {"name": "r²SCAN, from cells of slightly less and more volume with the shape and atoms relaxed, at 0 K", "program": "dft", "known_error": "In our tests of r²SCAN on three strongly magnetic metals, the net moment's fall with pressure was within 12% of the measured one in two of them, but three times too small in YFe₂, and in 29 crystals whose d ln m/d ln V was 1 or more, another meta-GGA found no magnetic order in half, and typically differed by a factor of two in the rest."}, "notes": ["The values leave out spin–orbit coupling.", "The remaining notes are on the crystal's structure and ground state.", "r²SCAN can give a metal moments that are too large, or that the real one lacks, and can choose the wrong order."], "values": {"log_moment_slope_with_log_volume": 1.38, "hydrostatic_bulk_modulus_GPa": 174}, "structure": {"cell": {"a": 3.943, "c": 7.871}, "sites": [["V", "1a", 0, 0, 0], ["Pd", "1c", 0.5, 0.5, 0], ["Pd", "1d", 0.5, 0.5, 0.5], ["Pd", "4i", 0, 0.5, 0.2408], ["Sn", "1b", 0, 0, 0.5]], "relaxed_in": "r²SCAN", "starting_structure": "a calculated one from the Alexandria database"}, "ground_state": {"method": "r²SCAN", "program": "dft", "energy_above_hull_meV_per_atom": 3, "magnetic_order": "antiferromagnetic"}, "notes_on_the_results": {"notes": ["With 2% less and more volume (steps of 0.02 in ln V), and the shape and atoms relaxed, in the same magnetic order, the pressure changes by +3.67 and −3.29 GPa, which is a bulk modulus of 174 GPa. Each 1% of volume changes a by 0.33% and c by 0.34%.", "The integral of the spin density's size, which is 0.27 μB per atom, changes by −2.78% when squeezed and by +2.73% when stretched, so d ln m/d ln V is 1.38."]}, "run_times": {"this_property": ["r²SCAN relaxation in a fixed cell, 7 runs (16 atoms, 392 k-points, spin-polarised): from 25 s (1 step) to 50 s (3 steps) on 16 vCPUs (AMD EPYC), summing to 4.8 min."]}}